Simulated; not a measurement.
{"formula": "Na3Sc3ZrTe8", "space_group": "R-3m", "property": "relaxed structure and formation energy", "method": {"name": "r²SCAN+rVV10", "program": "dft"}, "notes": ["A learned potential took the relaxation's first steps, and DFT finished it. No distortion of lower symmetry was looked for, except any that an order of spins or orbitals brings, so the crystal may be unstable against one.", "The values with spin–orbit coupling rest on a further run, with no atom moved. All the others leave it out.", "The hull is built from a list of measured and predicted phases of these elements, in the same method. Most of those were relaxed by a learned potential and then loosely by DFT, which in a few left the potential's cell as it was.", "In our tests the cohesive energies of 22 transition metals missed by 0.4 eV per atom on average, and a compound carries its elements' errors in proportion.", "A label such as Te1 counts that element's sites, in the structure's order.", "The formation energy is relative to bcc Na, hcp Sc (ferromagnetic in r²SCAN+rVV10, unlike the real metal; the moments lower that metal by about 40 meV per Sc atom), ω-Zr (lower in r²SCAN+rVV10 than its usual form) and trigonal Te.", "Our list of phases has no other structure of this formula, so none was compared.", "Its two gaps alone don't show whether spin–orbit coupling has inverted the bands.", "Without spin–orbit coupling, a narrow gap in r²SCAN+rVV10 of a compound of Sb, Te, Hg or Tl can be too wide as well as too narrow.", "With spin–orbit coupling a gap in r²SCAN+rVV10 is usually too narrow, unless the bands are inverted, so it needn't be nearer the real one than the gap without."], "caution": "Some of these results are doubtful; see the notes after them.", "structure": {"cell": {"a": 8.33, "c": 22.375}, "sites": [["Na", "9d", 0.5, 0, 0.5], ["Sc", "9e", 0.5, 0, 0], ["Zr", "3a", 0, 0, 0], ["Te", "6c", 0, 0, 0.2588], ["Te", "18h", 0.1659, 0.8341, 0.5919]], "relaxed_in": "r²SCAN+rVV10", "before_relaxation": {"source": "a calculated one from the Alexandria database", "space_group": "R-3m", "cell": {"a": 8.365, "c": 22.943}, "sites": [["Na", "9d", 0.5, 0, 0.5], ["Sc", "9e", 0.5, 0, 0], ["Zr", "3a", 0, 0, 0], ["Te", "6c", 0, 0, 0.2599], ["Te", "18h", 0.1661, 0.8339, 0.5933]]}}, "values": {"formation_energy_eV_per_atom": -1.326, "energy_above_hull_meV_per_atom": 13, "cohesive_energy_eV_per_atom": 4.13, "band_gap_eV": 0.6, "gap_is_direct": true, "least_direct_gap_eV": 0.6, "density_g_per_cm3": 4.88, "volume_Å3_per_atom": 29.88, "magnetic_order": "none", "formation_energy_with_spin_orbit_eV_per_atom": -1.318, "band_gap_with_spin_orbit_eV": 0.28, "least_direct_gap_with_spin_orbit_eV": 0.28, "dimensions_of_bonding": 3, "is_polar": false, "nearest_neighbours_Å": {"Sc–Te": 2.93, "Zr–Te": 2.94, "Na–Te": 3.17}, "neighbours": {"Na": "6 Te at 3.17 Å [NaTe₆ octahedron, angles 82 to 98°]", "Sc": "6 Te at 2.93 Å [ScTe₆ octahedron]", "Zr": "6 Te at 2.94 Å [ZrTe₆ octahedron]", "Te1": "3 Sc at 2.93 Å and 3 Na at 3.17 Å", "Te2": "2 Sc at 2.93 Å, 1 Zr at 2.94 Å and 2 Na at 3.17 Å"}, "lowest_mixture_of_other_formulas": [{"formula": "NaScTe2", "space_group": "R-3m", "share_of_atoms": 0.8, "formation_energy_eV_per_atom": -1.409, "structure_is_by_analogy": true}, {"formula": "ZrTe2", "space_group": "P-3m1", "share_of_atoms": 0.2, "formation_energy_eV_per_atom": -1.057, "structure_is_from": "the Materials Project"}], "energy_above_that_mixture_meV_per_atom": 13}, "notes_on_the_results": {"notes": ["With a gap as narrow as this crystal's, r²SCAN+rVV10 can put the wrong valley lowest, as it does in Ge.", "Through its 6 Te, Na shares edges with 4 Na, 4 Sc and 2 Zr, and corners with 6 Sc. Through its 6 Te, Sc shares edges with 4 Na, 4 Sc and 2 Zr, and corners with 6 Na. Through its 6 Te, Zr shares edges with 6 Na and 6 Sc.", "No moments survive from a start with parallel spins.", "The band gap is direct, at Γ."], "on_the_method": {"known_error": "On compounds with a large volume per atom in our tests, it missed measured formation enthalpies by 0.06 eV per atom and volumes by 1.7% on average. Its competing phases and elements may have used any of our builds. Put on one zero, their energies agreed within 0.13 meV per atom in nine of ten, but about one magnetic run in fifty ended in another state."}}, "run_times": {"relaxation_and_ground_state": ["The learned potential PET-MAD, first guess at the structure, which DFT may not use (15 atoms): 13 s on 4 vCPUs (Intel Xeon).", "r²SCAN+rVV10 single point, 3 runs (15 atoms): from 16 s (3×3×3 k-mesh) to 29 s (108 k-points) on 4 vCPUs (Intel Xeon), summing to 71 s.", "r²SCAN+rVV10 single point (15 atoms, 128 k-points): 8 s on 16 vCPUs (Intel Xeon).", "r²SCAN+rVV10 relaxation (15 atoms, 50 k-points, 5 steps): 15 s on 16 vCPUs (Intel Xeon).", "r²SCAN+rVV10 single point with band energies (15 atoms, 4×4×4 k-mesh, bands at 50 k-points): 14 s on 16 vCPUs (Intel Xeon).", "r²SCAN+rVV10 single point with band energies (15 atoms, 4×4×4 k-mesh, bands at 3 k-points): 25 s on 4 vCPUs (Intel Xeon).", "r²SCAN+rVV10+SOC single point with band energies, 2 runs (15 atoms, 3×3×3 k-mesh): 28 s (bands at 9 k-points) and 29 s (with a search for the band edges over many further k-points) on 16 vCPUs (Intel Xeon).", "Together these used 32 vCPU-minutes."]}}